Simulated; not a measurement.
{"material": "ScPd on GaN(000-1)", "family": "contacts to nitride semiconductors", "design": {"semiconductor": "GaN", "face": "(000-1)", "contact": "ScPd"}, "name": "ScPd on GaN(000-1)", "semiconductor": "GaN", "semiconductor_face": "(000-1)", "contact": "ScPd", "contact_structure": "relaxed from COD 1523179", "contact_space_group": "Pm-3m", "spin": "none, so any magnetic order is left out", "terminating_element": null, "segregated_element": null, "method": "Periodic cells of alternating semiconductor and contact, each with two interfaces and its own orientation of the contact, which takes the strain. The learned potential PET-MAD chose each cell's endings and arrangement. Our DFT code then relaxed all but the semiconductor's middle in r²SCAN (PAW, 480 eV). A barrier joins r²SCAN's Fermi level to the bulk's HSE06 band edges through the electrostatic potential in that middle, with spin–orbit coupling in the valence edge. It is the named face's, and the interface energy is the mean of that face's and the opposite one's. The interface energy is against the bulk semiconductor and the strained contact, whose strain energy is the learned potential's, at the chemical potentials given, which are in the middle of any range that is left free, and against the pure element for any added atoms. That with no reservoir has each cell at the potentials that favour it least, of those that the two crystals allow. A relaxation has settled once its forces are under 0.12 eV/Å and the next step promises under 0.03 eV, or once they are under 0.35 eV/Å and two steps have gained under 0.03 eV.", "check_against_measurements": {"summary": "This method failed its comparison with measurements on such contacts. Against published electron barriers of 13 contacts on GaN and AlN, it was 1.16 eV off (root mean square), though studies of n-type and p-type layers differ by more than that among themselves. Within one study, the difference between two contacts was 1.00 eV off, which is worse than the 0.42 eV of predicting none. AlGaN₂, BN, most compounds and interface energies are unchecked. That comparison came before the search was made to favour stoichiometric faces, and a rerun of most of its cases was still worse than predicting none. The calculated gaps of GaN and AlN are 3.15 and 5.61 eV, against a measured 3.43 (Liu et al., MRS Proceedings) and 6.02 (Physical Review B 82, 075208, 2010). So these values are this method's, and aren't known to be a real contact's.", "properties": {}}, "notes": ["on this polar face the barrier is rough, as the potential's slope in the semiconductor's middle is followed in a straight line to the face", "every interface is clean and at 0 K; the search lets the outer 3 to 4 Å of each crystal mix, which for a reactive metal can take up most or all of the contact, as that may be only 11 Å thick", "the search is short and can miss the lowest arrangement, and the barriers have no image lowering or band bending", "the k-mesh is shifted to leave out the zone's centre, so states at a band's very edge aren't sampled; a negative barrier means that the Fermi level lies in the band, and its size is rough", "VASP supplied the band edges' small steps from the k-mesh to the true extrema, and the spin–orbit shift", "in choosing the cells, any more or less N than a stoichiometric face has was priced at whichever end of the semiconductor's range of chemical potentials favours it least", "the search could add or remove outer atoms, so the element that meets the contact needn't be the one that usually ends this face"], "caution": "Some of these results are doubtful; see the notes after them.", "electron_barrier_eV": 0.96, "hole_barrier_eV": 2.19, "hse06_band_gap_eV": 3.15, "interface_energy_J_per_m2": 0.35, "interface_energy_with_no_reservoir_J_per_m2": 0.92, "values_are": "means over the cells", "cells_without_a_result": 0, "barrier_standard_error_eV": 0.19, "barrier_standard_error_is": "from the 0.27 eV by which such a contact's cells usually scatter", "chemical_potentials_against_the_elements_eV": {"Ga": -0.65, "N": -0.65, "Sc": -0.93, "Pd": -0.93}, "cells": [{"contact_face": "(110)", "contact_strains_percent": [5.9, -5.1], "area_angstrom2": 61.6, "formula": "Ga61N63Pd23Sc25", "electron_barrier_eV": 0.88, "hole_barrier_eV": 2.28, "interface_energy_J_per_m2": 0.16, "rough_electron_barrier_at_the_opposite_face_eV": 0.43, "k_mesh": [6, 2, 1], "largest_force_eV_per_angstrom": 0.095, "relaxation_settled": true, "thickest_mixed_layer_angstrom": 2.5, "contact_atoms": 48, "contact_atoms_over_3.6_angstrom_from_the_semiconductors": 24, "structure_from_the_learned_potential": {"lattice_angstrom": [[4.783, 2.761, 0.0], [-7.971, 8.284, 0.0], [3.898, -1.088, 37.755]], "species": ["Pd", "Pd", "Sc", "Sc", "Pd", "Sc", "Pd", "Sc", "Ga", "Pd", "Pd", "Pd", "Pd", "Sc", "Sc", "Sc", "N", "Ga", "N", "Ga", "N", "Sc", "Ga", "N", "Sc", "N", "N", "N", "Ga", "Ga", "Ga", "Ga", "N", "Ga", "N", "N", "N", "Ga", "N", "Ga", "N", "N", "Ga", "Ga", "Ga", "Ga", "Ga", "Ga", "Ga", "Ga", "N", "N", "N", "N", "N", "N", "N", "Ga", "Ga", "Ga", "Ga", "Ga", "Ga", "Ga", "N", "N", "N", "N", "N", "N", "N", "Ga", "Ga", "Ga", "Ga", "Ga", "Ga", "Ga", "N", "N", "N", "N", "N", "N", "N", "Ga", "Ga", "Ga", "Ga", "Ga", "Ga", "Ga", "N", "N", "N", "N", "N", "N", "N", "Ga", "Ga", "Ga", "Ga", "Ga", "Ga", "Ga", "N", "N", "N", "N", "N", "N", "N", "Ga", "Ga", "Ga", "Ga", "Ga", "Ga", "Ga", "N", "N", "N", "N", "N", "N", "N", "Ga", "Ga", "Ga", "Ga", "Ga", "Ga", "Sc", "N", "N", "N", "N", "N", "N", "N", "Sc", "Sc", "Sc", "Ga", "Pd", "Pd", "Pd", "Pd", "Sc", "Pd", "Pd", "Pd", "Sc", "Sc", "Sc", "Pd", "Pd", "Pd", "Pd", "Sc", "Sc", "Sc", "Sc", "Pd", "Pd", "Pd", "Pd", "Sc", "Sc", "Sc", "Sc"], "cartesian_positions_angstrom": [[-5.186, 8.8, -15.727], [0.023, 1.932, -15.82], [-2.757, 10.084, -15.805], [-4.074, 6.092, -15.88], [-1.661, 7.391, -16.043], [2.346, 3.515, -15.091], [1.341, 6.024, -16.1], [-1.044, 4.624, -15.671], [-3.891, 7.792, -13.624], [3.831, 1.968, -13.335], [-1.927, 6.215, -13.556], [-6.018, 6.363, -13.906], [0.072, 3.837, -13.399], [1.204, 0.913, -13.286], [0.992, 6.744, -13.494], [-1.563, 2.853, -11.232], [-6.604, 9.235, -11.121], [-4.862, 8.347, -11.128], [-3.429, 3.764, -11.462], [4.489, 2.743, -10.966], [-1.803, 6.435, -11.252], [-1.868, 8.458, -11.344], [-3.362, 5.543, -10.664], [-5.023, 6.568, -10.418], [1.502, 2.992, -11.024], [3.127, 3.848, -10.123], [-0.163, 3.86, -10.103], [-3.423, 9.273, -10.155], [-0.223, 5.422, -11.274], [-4.964, 6.421, -8.453], [3.116, 3.767, -8.194], [-3.29, 9.191, -8.24], [-3.255, 5.451, -8.757], [-0.104, 3.784, -8.179], [-1.68, 8.265, -7.556], [-0.083, 5.579, -7.433], [1.519, 2.802, -7.556], [-1.887, 6.325, -7.694], [4.683, 2.766, -7.542], [-3.28, 3.852, -7.744], [-4.853, 8.211, -7.568], [-1.663, 2.819, -7.471], [1.524, 0.927, -7.84], [-4.77, 8.244, -5.539], [-3.138, 5.526, -5.567], [-1.576, 8.318, -5.53], [-1.592, 2.757, -5.491], [-0.007, 5.525, -5.439], [-0.042, -0.021, -5.526], [1.578, 2.781, -5.521], [-6.39, 9.194, -4.95], [-4.76, 6.436, -4.893], [-3.201, 9.2, -4.912], [-3.176, 3.666, -4.859], [-1.567, 6.491, -4.839], [3.176, 3.672, -4.898], [-0.004, 3.673, -4.883], [-6.377, 9.204, -2.917], [-4.783, 6.443, -2.917], [-3.188, 9.204, -2.917], [-3.188, 3.682, -2.917], [-1.594, 6.443, -2.917], [3.188, 3.682, -2.917], [0.0, 3.682, -2.917], [-4.783, 8.284, -2.277], [-3.188, 5.522, -2.277], [-1.594, 8.284, -2.277], [-1.594, 2.761, -2.277], [0.0, 5.522, -2.277], [0.0, 0.0, -2.277], [1.594, 2.761, -2.277], [-4.783, 8.284, -0.32], [-3.188, 5.522, -0.32], [-1.594, 8.284, -0.32], [-1.594, 2.761, -0.32], [0.0, 5.522, -0.32], [0.0, 0.0, -0.32], [1.594, 2.761, -0.32], [-6.377, 9.204, 0.32], [-4.783, 6.443, 0.32], [-3.188, 9.204, 0.32], [-3.188, 3.682, 0.32], [-1.594, 6.443, 0.32], [3.188, 3.682, 0.32], [0.0, 3.682, 0.32], [-6.377, 9.204, 2.277], [-4.783, 6.443, 2.277], [-3.188, 9.204, 2.277], [-3.188, 3.682, 2.277], [-1.594, 6.443, 2.277], [3.188, 3.682, 2.277], [0.0, 3.682, 2.277], [-4.783, 8.284, 2.917], [-3.188, 5.522, 2.917], [-1.594, 8.284, 2.917], [-1.594, 2.761, 2.917], [0.0, 5.522, 2.917], [0.0, 0.0, 2.917], [1.594, 2.761, 2.917], [-4.781, 8.293, 4.864], [-3.194, 5.524, 4.858], [-1.596, 8.292, 4.854], [-1.588, 2.76, 4.861], [-0.001, 5.517, 4.86], [0.002, 0.007, 4.87], [1.597, 2.764, 4.871], [-6.373, 9.204, 5.526], [-4.788, 6.45, 5.508], [-3.184, 9.207, 5.523], [-3.188, 3.679, 5.497], [-1.599, 6.451, 5.49], [3.19, 3.686, 5.524], [-0.001, 3.68, 5.52], [-1.6, 6.456, 7.412], [-3.178, 3.664, 7.427], [-4.793, 6.458, 7.44], [-3.174, 9.215, 7.462], [1.605, 0.942, 7.471], [-0.001, 3.66, 7.468], [3.171, 3.69, 7.472], [-3.196, 5.524, 8.042], [-0.021, 5.533, 8.054], [0.0, 0.012, 8.11], [-4.761, 8.288, 8.121], [-1.58, 8.276, 8.126], [1.594, 2.764, 8.142], [-1.603, 2.765, 8.143], [-3.209, 5.44, 9.934], [-0.047, 5.579, 9.959], [-0.001, 0.021, 10.033], [-4.68, 8.295, 10.052], [-1.559, 8.214, 10.064], [-1.638, 2.819, 10.117], [1.577, 2.73, 10.266], [-3.273, 3.684, 10.69], [-3.092, 9.228, 10.767], [-0.107, 3.816, 10.776], [-1.686, 6.393, 10.808], [-4.755, 6.443, 10.804], [-6.323, 9.008, 10.832], [3.304, 3.762, 10.833], [-6.396, 7.436, 12.184], [-3.286, 6.449, 12.443], [-0.351, 4.753, 12.579], [3.367, 3.956, 12.795], [-2.841, 3.589, 13.006], [-4.106, 9.165, 12.974], [-0.82, 7.562, 13.11], [-5.063, 7.195, 14.846], [2.114, 1.682, 14.778], [-0.108, 0.134, 14.903], [-1.785, 5.604, 15.009], [1.113, 4.335, 15.055], [-2.593, 8.425, 14.985], [-1.173, 2.803, 15.05], [0.584, 7.151, 15.156], [-4.184, 9.161, 17.299], [-1.042, 7.824, 17.405], [0.534, 2.186, 17.26], [-2.658, 3.585, 17.365], [-6.569, 7.81, 17.208], [-3.379, 6.458, 17.369], [2.91, 3.502, 17.316], [-0.291, 4.966, 17.32], [-4.829, 7.073, 19.586], [-1.917, 5.746, 19.707], [4.401, 2.953, 19.564], [1.371, 4.215, 19.571], [-2.52, 8.65, 19.759], [0.526, 7.023, 19.578], [2.145, 1.371, 19.716], [-1.078, 2.9, 19.564]]}, "structure_relaxed_in_r2scan": {"lattice_angstrom": [[4.783, 2.761, 0.0], [-7.971, 8.284, 0.0], [3.724, -0.897, 37.543]], "species": ["Pd", "Pd", "Sc", "Sc", "Pd", "Sc", "Pd", "Sc", "Ga", "Pd", "Pd", "Pd", "Pd", "Sc", "Sc", "Sc", "N", "Ga", "N", "Ga", "N", "Sc", "Ga", "N", "Sc", "N", "N", "N", "Ga", "Ga", "Ga", "Ga", "N", "Ga", "N", "N", "N", "Ga", "N", "Ga", "N", "N", "Ga", "Ga", "Ga", "Ga", "Ga", "Ga", "Ga", "Ga", "N", "N", "N", "N", "N", "N", "N", "Ga", "Ga", "Ga", "Ga", "Ga", "Ga", "Ga", "N", "N", "N", "N", "N", "N", "N", "Ga", "Ga", "Ga", "Ga", "Ga", "Ga", "Ga", "N", "N", "N", "N", "N", "N", "N", "Ga", "Ga", "Ga", "Ga", "Ga", "Ga", "Ga", "N", "N", "N", "N", "N", "N", "N", "Ga", "Ga", "Ga", "Ga", "Ga", "Ga", "Ga", "N", "N", "N", "N", "N", "N", "N", "Ga", "Ga", "Ga", "Ga", "Ga", "Ga", "Ga", "N", "N", "N", "N", "N", "N", "N", "Ga", "Ga", "Ga", "Ga", "Ga", "Ga", "Sc", "N", "N", "N", "N", "N", "N", "N", "Sc", "Sc", "Sc", "Ga", "Pd", "Pd", "Pd", "Pd", "Sc", "Pd", "Pd", "Pd", "Sc", "Sc", "Sc", "Pd", "Pd", "Pd", "Pd", "Sc", "Sc", "Sc", "Sc", "Pd", "Pd", "Pd", "Pd", "Sc", "Sc", "Sc", "Sc"], "cartesian_positions_angstrom": [[-5.106, 8.597, -15.454], [0.235, 1.804, -15.656], [-2.682, 9.852, -15.591], [-4.023, 5.94, -15.652], [-1.554, 7.157, -15.824], [2.552, 3.391, -14.777], [1.427, 5.86, -15.794], [-0.942, 4.417, -15.392], [-3.885, 7.532, -13.259], [3.961, 1.749, -13.015], [-1.834, 6.009, -13.217], [-6.008, 6.091, -13.625], [0.301, 3.799, -13.199], [1.258, 0.798, -13.314], [0.941, 6.683, -13.209], [-1.521, 2.797, -11.171], [-6.444, 9.186, -10.116], [-4.797, 8.37, -10.84], [-3.399, 3.768, -11.133], [4.671, 2.773, -10.793], [-1.676, 6.454, -10.061], [-1.689, 8.367, -10.956], [-3.242, 5.725, -10.959], [-4.804, 6.515, -10.104], [1.614, 2.834, -10.86], [3.186, 3.825, -10.038], [-0.091, 3.781, -10.074], [-3.276, 9.273, -9.99], [-0.286, 5.47, -11.026], [-4.834, 6.489, -8.181], [3.163, 3.717, -8.137], [-3.238, 9.24, -8.099], [-3.229, 5.566, -7.48], [-0.035, 3.724, -8.175], [-1.623, 8.313, -7.469], [-0.047, 5.555, -7.475], [1.552, 2.79, -7.502], [-1.637, 6.491, -8.164], [4.743, 2.804, -7.455], [-3.226, 3.717, -7.833], [-4.833, 8.306, -7.465], [-1.62, 2.804, -7.463], [1.55, 0.929, -8.163], [-4.811, 8.306, -5.525], [-3.219, 5.566, -5.499], [-1.614, 8.31, -5.53], [-1.599, 2.766, -5.491], [-0.04, 5.531, -5.496], [-0.016, 0.018, -5.518], [1.576, 2.77, -5.545], [-6.397, 9.226, -4.869], [-4.806, 6.464, -4.867], [-3.208, 9.219, -4.873], [-3.211, 3.701, -4.889], [-1.617, 6.462, -4.873], [3.165, 3.693, -4.873], [-0.013, 3.695, -4.874], [-6.377, 9.204, -2.917], [-4.783, 6.443, -2.917], [-3.188, 9.204, -2.917], [-3.188, 3.682, -2.917], [-1.594, 6.443, -2.917], [3.188, 3.682, -2.917], [0.0, 3.682, -2.917], [-4.783, 8.284, -2.277], [-3.188, 5.522, -2.277], [-1.594, 8.284, -2.277], [-1.594, 2.761, -2.277], [0.0, 5.522, -2.277], [0.0, 0.0, -2.277], [1.594, 2.761, -2.277], [-4.783, 8.284, -0.32], [-3.188, 5.522, -0.32], [-1.594, 8.284, -0.32], [-1.594, 2.761, -0.32], [0.0, 5.522, -0.32], [0.0, 0.0, -0.32], [1.594, 2.761, -0.32], [-6.377, 9.204, 0.32], [-4.783, 6.443, 0.32], [-3.188, 9.204, 0.32], [-3.188, 3.682, 0.32], [-1.594, 6.443, 0.32], [3.188, 3.682, 0.32], [0.0, 3.682, 0.32], [-6.377, 9.204, 2.277], [-4.783, 6.443, 2.277], [-3.188, 9.204, 2.277], [-3.188, 3.682, 2.277], [-1.594, 6.443, 2.277], [3.188, 3.682, 2.277], [0.0, 3.682, 2.277], [-4.783, 8.284, 2.917], [-3.188, 5.522, 2.917], [-1.594, 8.284, 2.917], [-1.594, 2.761, 2.917], [0.0, 5.522, 2.917], [0.0, 0.0, 2.917], [1.594, 2.761, 2.917], [-4.776, 8.291, 4.874], [-3.187, 5.522, 4.87], [-1.59, 8.29, 4.864], [-1.584, 2.758, 4.874], [0.006, 5.516, 4.872], [0.008, 0.006, 4.882], [1.601, 2.763, 4.879], [-6.366, 9.207, 5.517], [-4.781, 6.449, 5.499], [-3.177, 9.206, 5.511], [-3.181, 3.678, 5.494], [-1.59, 6.449, 5.483], [3.194, 3.682, 5.516], [0.006, 3.679, 5.515], [-1.586, 6.455, 7.426], [-3.171, 3.665, 7.446], [-4.78, 6.456, 7.452], [-3.16, 9.208, 7.469], [1.62, 0.943, 7.484], [0.013, 3.664, 7.486], [3.181, 3.687, 7.485], [-3.182, 5.525, 8.031], [-0.008, 5.532, 8.053], [0.016, 0.008, 8.082], [-4.749, 8.29, 8.106], [-1.567, 8.278, 8.113], [1.605, 2.763, 8.15], [-1.587, 2.762, 8.12], [-3.18, 5.453, 9.949], [-0.037, 5.59, 9.99], [0.02, 0.015, 10.018], [-4.662, 8.287, 10.068], [-1.544, 8.225, 10.087], [-1.621, 2.811, 10.122], [1.589, 2.732, 10.312], [-3.244, 3.686, 10.65], [-3.083, 9.242, 10.735], [-0.1, 3.824, 10.772], [-1.677, 6.405, 10.769], [-4.726, 6.446, 10.76], [-6.306, 9.002, 10.803], [3.334, 3.755, 10.799], [-6.44, 7.454, 12.23], [-3.348, 6.435, 12.492], [-0.409, 4.685, 12.62], [3.432, 3.942, 12.78], [-2.882, 3.51, 12.978], [-4.149, 9.196, 12.982], [-0.87, 7.531, 13.116], [-5.075, 7.19, 14.842], [2.155, 1.686, 14.845], [-0.046, 0.154, 14.835], [-1.859, 5.563, 15.004], [1.054, 4.303, 15.08], [-2.61, 8.444, 15.006], [-1.23, 2.748, 15.065], [0.526, 7.095, 15.15], [-4.217, 9.141, 17.347], [-1.065, 7.788, 17.378], [0.502, 2.166, 17.258], [-2.709, 3.53, 17.376], [-6.606, 7.8, 17.258], [-3.413, 6.419, 17.334], [2.88, 3.49, 17.369], [-0.35, 4.918, 17.336], [-4.862, 7.031, 19.531], [-1.963, 5.744, 19.714], [4.368, 2.938, 19.615], [1.309, 4.166, 19.612], [-2.541, 8.587, 19.765], [0.5, 6.994, 19.564], [2.099, 1.362, 19.784], [-1.124, 2.867, 19.612]]}}, {"contact_face": "(111)", "contact_strains_percent": [4.6, 4.6], "area_angstrom2": 61.6, "formula": "Ga60N63Pd21Sc25", "electron_barrier_eV": 1.04, "hole_barrier_eV": 2.11, "interface_energy_J_per_m2": 0.53, "rough_electron_barrier_at_the_opposite_face_eV": 0.06, "depth_of_the_deepest_atom_whose_bonding_differs_from_the_bulks_angstrom": 5.4, "k_mesh": [4, 4, 1], "largest_force_eV_per_angstrom": 0.073, "relaxation_settled": true, "thickest_mixed_layer_angstrom": 3.1, "contact_atoms": 46, "contact_atoms_over_3.6_angstrom_from_the_semiconductors": 24, "structure_from_the_learned_potential": {"lattice_angstrom": [[6.377, 5.523, 0.0], [-7.971, 2.761, 0.0], [3.547, -0.347, 37.508]], "species": ["Pd", "Pd", "Pd", "Pd", "Sc", "Sc", "Pd", "Pd", "Ga", "Sc", "Ga", "N", "Sc", "N", "Ga", "N", "Sc", "N", "Sc", "Ga", "N", "N", "N", "Sc", "Ga", "N", "Ga", "N", "N", "Ga", "Ga", "N", "Ga", "N", "Ga", "N", "N", "Ga", "Ga", "Ga", "Ga", "Ga", "Ga", "Ga", "Ga", "N", "N", "N", "N", "N", "N", "N", "Ga", "Ga", "Ga", "Ga", "Ga", "Ga", "Ga", "N", "N", "N", "N", "N", "N", "N", "Ga", "Ga", "Ga", "Ga", "Ga", "Ga", "Ga", "N", "N", "N", "N", "N", "N", "N", "Ga", "Ga", "Ga", "Ga", "Ga", "Ga", "Ga", "N", "N", "N", "N", "N", "N", "N", "Ga", "Ga", "Ga", "Ga", "Ga", "Ga", "Ga", "N", "N", "N", "N", "N", "N", "N", "Ga", "Ga", "Ga", "Ga", "Ga", "Ga", "Ga", "N", "N", "N", "N", "N", "N", "N", "Ga", "Ga", "Ga", "Ga", "Ga", "Ga", "Sc", "N", "N", "N", "N", "N", "N", "N", "Sc", "Sc", "Ga", "Pd", "Pd", "Pd", "Sc", "Sc", "Sc", "Pd", "Pd", "Pd", "Sc", "Sc", "Sc", "Pd", "Pd", "Pd", "Sc", "Sc", "Sc", "Pd", "Pd", "Pd", "Sc", "Sc", "Sc", "Pd", "Pd", "Pd", "Sc", "Sc", "Sc"], "cartesian_positions_angstrom": [[-5.26, 4.072, -15.306], [3.394, 5.671, -15.4], [-1.091, 5.29, -15.25], [-0.216, 2.718, -14.441], [1.264, 6.881, -14.068], [-3.581, 6.028, -13.423], [-2.981, 3.205, -13.604], [-1.524, 0.644, -13.323], [-6.885, 3.524, -13.489], [-0.61, 4.707, -12.69], [-5.284, 2.609, -11.571], [0.968, 6.116, -11.99], [2.852, 5.277, -11.52], [2.954, 3.253, -11.754], [5.808, 5.216, -11.287], [-2.111, 5.978, -11.647], [1.221, 2.335, -10.986], [-0.431, 3.693, -10.748], [-2.03, 2.383, -11.141], [-3.625, 5.19, -10.672], [-3.782, 3.224, -10.474], [4.344, 6.018, -10.192], [-6.833, 2.602, -10.294], [-0.453, 5.982, -10.276], [-0.302, 3.468, -8.665], [1.299, 2.437, -8.893], [-3.518, 3.416, -8.497], [-3.554, 5.39, -8.773], [-1.83, 2.627, -7.766], [-1.856, 0.648, -8.276], [-6.705, 3.29, -8.463], [-0.27, 5.386, -8.135], [2.751, 3.216, -7.794], [-5.035, 2.626, -7.574], [-2.169, 6.116, -7.617], [6.123, 5.336, -7.515], [2.967, 5.279, -7.494], [1.381, 6.243, -7.76], [-4.831, 2.799, -5.562], [-3.162, 5.523, -5.516], [-1.648, 2.743, -5.685], [-0.029, 5.47, -5.262], [-0.022, 0.027, -5.554], [1.729, 2.751, -5.605], [3.208, 5.462, -5.509], [-6.4, 3.689, -4.9], [3.248, 3.694, -4.786], [-3.205, 3.649, -4.926], [-1.542, 6.484, -4.822], [-1.617, 0.939, -4.932], [-0.007, 3.615, -4.989], [1.583, 6.432, -4.964], [-6.377, 3.682, -2.917], [3.188, 3.682, -2.917], [-3.188, 3.682, -2.917], [-1.594, 6.443, -2.917], [-1.594, 0.92, -2.917], [0.0, 3.682, -2.917], [1.594, 6.443, -2.917], [-4.783, 2.761, -2.277], [-3.188, 5.522, -2.277], [-1.594, 2.761, -2.277], [0.0, 5.522, -2.277], [0.0, 0.0, -2.277], [1.594, 2.761, -2.277], [3.188, 5.522, -2.277], [-4.783, 2.761, -0.32], [-3.188, 5.522, -0.32], [-1.594, 2.761, -0.32], [0.0, 5.522, -0.32], [0.0, 0.0, -0.32], [1.594, 2.761, -0.32], [3.188, 5.522, -0.32], [-6.377, 3.682, 0.32], [3.188, 3.682, 0.32], [-3.188, 3.682, 0.32], [-1.594, 6.443, 0.32], [-1.594, 0.92, 0.32], [0.0, 3.682, 0.32], [1.594, 6.443, 0.32], [-6.377, 3.682, 2.277], [3.188, 3.682, 2.277], [-3.188, 3.682, 2.277], [-1.594, 6.443, 2.277], [-1.594, 0.92, 2.277], [0.0, 3.682, 2.277], [1.594, 6.443, 2.277], [-4.783, 2.761, 2.917], [-3.188, 5.522, 2.917], [-1.594, 2.761, 2.917], [0.0, 5.522, 2.917], [0.0, 0.0, 2.917], [1.594, 2.761, 2.917], [3.188, 5.522, 2.917], [-4.78, 2.774, 4.864], [-3.196, 5.526, 4.864], [-1.607, 2.752, 4.868], [0.003, 5.529, 4.868], [-0.004, 0.018, 4.865], [1.602, 2.756, 4.864], [3.206, 5.519, 4.864], [-6.377, 3.679, 5.532], [3.186, 3.683, 5.532], [-3.191, 3.691, 5.526], [-1.608, 6.459, 5.482], [-1.595, 0.918, 5.553], [-0.002, 3.668, 5.464], [1.617, 6.452, 5.481], [-0.025, 3.631, 7.384], [1.66, 6.461, 7.408], [-1.635, 6.491, 7.411], [-3.181, 3.694, 7.48], [3.186, 3.69, 7.486], [-6.38, 3.673, 7.487], [-1.593, 0.921, 7.526], [0.004, 5.527, 7.847], [1.574, 2.769, 8.105], [-4.776, 2.755, 8.131], [-3.179, 5.538, 8.139], [-1.598, 2.774, 8.132], [0.01, 0.001, 8.184], [3.183, 5.513, 8.182], [0.024, 5.54, 9.675], [1.519, 2.822, 10.034], [-4.814, 2.687, 10.077], [-3.114, 5.585, 10.092], [-1.532, 8.25, 10.184], [3.131, 5.442, 10.183], [-1.63, 2.805, 10.263], [1.497, 6.38, 10.711], [-1.446, 6.379, 10.712], [0.064, 3.876, 10.761], [-6.347, 3.735, 10.804], [3.17, 3.597, 10.804], [-1.605, 0.778, 10.808], [-3.352, 3.773, 10.903], [-4.866, 4.641, 12.033], [0.022, 5.544, 12.114], [-1.623, 0.837, 12.725], [0.331, 2.777, 13.423], [-4.257, 1.707, 13.489], [-2.628, 6.514, 13.503], [-2.246, 3.651, 14.056], [-6.936, 2.812, 14.08], [2.652, 4.554, 14.124], [-4.833, 4.587, 14.857], [-0.051, 5.517, 14.939], [-1.673, 0.915, 15.191], [0.456, 2.772, 15.95], [-4.322, 1.813, 16.023], [-2.668, 6.426, 16.009], [-7.001, 2.749, 16.762], [2.586, 4.634, 16.827], [-2.122, 3.656, 16.8], [-0.048, 5.489, 17.829], [-4.833, 4.594, 17.671], [-1.645, 0.918, 17.863], [0.518, 2.79, 18.697], [-4.295, 1.808, 18.884], [-2.729, 6.367, 18.799], [-6.983, 2.683, 19.544], [2.603, 4.66, 19.629], [-2.144, 3.642, 19.642], [-0.022, 5.552, 20.628], [-4.834, 4.557, 20.251], [-1.73, 0.9, 20.599], [0.707, 2.647, 21.417], [-4.419, 2.047, 21.637], [-2.848, 6.317, 21.551]]}, "structure_relaxed_in_r2scan": {"lattice_angstrom": [[6.377, 5.523, 0.0], [-7.971, 2.761, 0.0], [3.546, -0.484, 37.474]], "species": ["Pd", "Pd", "Pd", "Pd", "Sc", "Sc", "Pd", "Pd", "Ga", "Sc", "Ga", "N", "Sc", "N", "Ga", "N", "Sc", "N", "Sc", "Ga", "N", "N", "N", "Sc", "Ga", "N", "Ga", "N", "N", "Ga", "Ga", "N", "Ga", "N", "Ga", "N", "N", "Ga", "Ga", "Ga", "Ga", "Ga", "Ga", "Ga", "Ga", "N", "N", "N", "N", "N", "N", "N", "Ga", "Ga", "Ga", "Ga", "Ga", "Ga", "Ga", "N", "N", "N", "N", "N", "N", "N", "Ga", "Ga", "Ga", "Ga", "Ga", "Ga", "Ga", "N", "N", "N", "N", "N", "N", "N", "Ga", "Ga", "Ga", "Ga", "Ga", "Ga", "Ga", "N", "N", "N", "N", "N", "N", "N", "Ga", "Ga", "Ga", "Ga", "Ga", "Ga", "Ga", "N", "N", "N", "N", "N", "N", "N", "Ga", "Ga", "Ga", "Ga", "Ga", "Ga", "Ga", "N", "N", "N", "N", "N", "N", "N", "Ga", "Ga", "Ga", "Ga", "Ga", "Ga", "Sc", "N", "N", "N", "N", "N", "N", "N", "Sc", "Sc", "Ga", "Pd", "Pd", "Pd", "Sc", "Sc", "Sc", "Pd", "Pd", "Pd", "Sc", "Sc", "Sc", "Pd", "Pd", "Pd", "Sc", "Sc", "Sc", "Pd", "Pd", "Pd", "Sc", "Sc", "Sc", "Pd", "Pd", "Pd", "Sc", "Sc", "Sc"], "cartesian_positions_angstrom": [[-5.286, 4.284, -15.235], [3.354, 5.922, -15.369], [-1.067, 5.402, -15.231], [-0.208, 2.74, -14.521], [1.192, 6.934, -14.066], [-3.533, 6.076, -13.389], [-3.046, 3.212, -13.56], [-1.5, 0.651, -13.306], [-6.917, 3.562, -13.468], [-0.627, 4.683, -12.735], [-5.301, 2.616, -11.55], [0.921, 6.125, -12.0], [2.832, 5.293, -11.525], [2.942, 3.283, -11.721], [5.784, 5.233, -11.266], [-2.126, 5.973, -11.626], [1.222, 2.328, -10.996], [-0.458, 3.68, -10.726], [-2.056, 2.388, -11.145], [-3.65, 5.203, -10.659], [-3.8, 3.236, -10.437], [4.303, 6.02, -10.16], [-6.854, 2.605, -10.268], [-0.457, 5.959, -10.324], [-0.322, 3.468, -8.684], [1.293, 2.442, -8.894], [-3.526, 3.427, -8.484], [-3.585, 5.406, -8.744], [-1.843, 2.626, -7.737], [-1.875, 0.659, -8.267], [-6.714, 3.295, -8.457], [-0.283, 5.392, -8.128], [2.715, 3.235, -7.813], [-5.048, 2.626, -7.553], [-2.159, 6.124, -7.635], [6.108, 5.347, -7.498], [2.941, 5.285, -7.474], [1.367, 6.254, -7.794], [-4.837, 2.793, -5.56], [-3.134, 5.52, -5.52], [-1.65, 2.742, -5.687], [-0.031, 5.475, -5.281], [-0.034, 0.026, -5.55], [1.726, 2.752, -5.608], [3.193, 5.458, -5.508], [-6.406, 3.687, -4.889], [3.26, 3.688, -4.786], [-3.206, 3.649, -4.912], [-1.535, 6.493, -4.805], [-1.628, 0.938, -4.919], [-0.006, 3.622, -4.97], [1.583, 6.434, -4.932], [-6.377, 3.682, -2.917], [3.188, 3.682, -2.917], [-3.188, 3.682, -2.917], [-1.594, 6.443, -2.917], [-1.594, 0.92, -2.917], [0.0, 3.682, -2.917], [1.594, 6.443, -2.917], [-4.783, 2.761, -2.277], [-3.188, 5.522, -2.277], [-1.594, 2.761, -2.277], [0.0, 5.522, -2.277], [0.0, 0.0, -2.277], [1.594, 2.761, -2.277], [3.188, 5.522, -2.277], [-4.783, 2.761, -0.32], [-3.188, 5.522, -0.32], [-1.594, 2.761, -0.32], [0.0, 5.522, -0.32], [0.0, 0.0, -0.32], [1.594, 2.761, -0.32], [3.188, 5.522, -0.32], [-6.377, 3.682, 0.32], [3.188, 3.682, 0.32], [-3.188, 3.682, 0.32], [-1.594, 6.443, 0.32], [-1.594, 0.92, 0.32], [0.0, 3.682, 0.32], [1.594, 6.443, 0.32], [-6.377, 3.682, 2.277], [3.188, 3.682, 2.277], [-3.188, 3.682, 2.277], [-1.594, 6.443, 2.277], [-1.594, 0.92, 2.277], [0.0, 3.682, 2.277], [1.594, 6.443, 2.277], [-4.783, 2.761, 2.917], [-3.188, 5.522, 2.917], [-1.594, 2.761, 2.917], [0.0, 5.522, 2.917], [0.0, 0.0, 2.917], [1.594, 2.761, 2.917], [3.188, 5.522, 2.917], [-4.78, 2.771, 4.874], [-3.196, 5.523, 4.873], [-1.608, 2.75, 4.876], [0.001, 5.526, 4.878], [-0.005, 0.015, 4.874], [1.6, 2.755, 4.874], [3.204, 5.518, 4.874], [-6.377, 3.678, 5.524], [3.186, 3.682, 5.522], [-3.189, 3.688, 5.521], [-1.607, 6.458, 5.479], [-1.594, 0.919, 5.545], [-0.005, 3.668, 5.464], [1.614, 6.45, 5.477], [-0.028, 3.632, 7.402], [1.655, 6.456, 7.419], [-1.631, 6.488, 7.422], [-3.18, 3.688, 7.492], [3.186, 3.688, 7.491], [-6.383, 3.672, 7.494], [-1.594, 0.921, 7.539], [0.003, 5.524, 7.854], [1.575, 2.767, 8.088], [-4.778, 2.755, 8.113], [-3.179, 5.535, 8.12], [-1.599, 2.771, 8.144], [0.008, 0.0, 8.172], [3.184, 5.511, 8.167], [0.028, 5.542, 9.693], [1.519, 2.82, 10.034], [-4.818, 2.692, 10.08], [-3.116, 5.584, 10.092], [-1.539, 8.242, 10.202], [3.132, 5.446, 10.196], [-1.628, 2.8, 10.31], [1.5, 6.387, 10.678], [-1.444, 6.37, 10.686], [0.071, 3.882, 10.725], [-6.354, 3.739, 10.778], [3.174, 3.595, 10.777], [-1.605, 0.769, 10.82], [-3.36, 3.778, 10.871], [-4.874, 4.647, 12.049], [0.03, 5.543, 12.159], [-1.654, 0.833, 12.763], [0.308, 2.748, 13.443], [-4.26, 1.674, 13.51], [-2.634, 6.552, 13.512], [-2.26, 3.647, 14.099], [-6.941, 2.811, 14.143], [2.666, 4.539, 14.195], [-4.827, 4.561, 14.849], [-0.07, 5.499, 14.949], [-1.687, 0.916, 15.223], [0.449, 2.8, 15.977], [-4.328, 1.797, 16.052], [-2.637, 6.419, 16.027], [-6.959, 2.774, 16.812], [2.642, 4.639, 16.874], [-2.158, 3.604, 16.84], [-0.046, 5.492, 17.85], [-4.81, 4.599, 17.663], [-1.626, 0.898, 17.889], [0.502, 2.758, 18.684], [-4.266, 1.81, 18.87], [-2.711, 6.358, 18.772], [-6.96, 2.667, 19.554], [2.602, 4.614, 19.605], [-2.139, 3.647, 19.653], [-0.003, 5.543, 20.647], [-4.846, 4.511, 20.223], [-1.763, 0.884, 20.58], [0.713, 2.689, 21.408], [-4.423, 1.998, 21.614], [-2.833, 6.337, 21.526]]}}], "notes_on_the_results": {"notes": ["in cells 1 and 2 one or more of the contact's atoms have at least four N neighbours, as in their nitride, which the mixed layer's thickness can miss; the barrier is that of this reacted interface", "in all of its cells the two crystals have mixed, so the interface isn't abrupt: the barrier there is that of the mixed layer found, and not of the contact's own crystal and face, and the interface energy includes the heat of that reaction, as far as this thin cell and short search let it go", "the search could add or remove atoms at the chemical potentials given, as if from a reservoir, and the interface energy includes what that gained; had the two crystals been their only source, with pure elements left over, the same cells would give 0.92 J/m², or less if those elements reacted in turn"]}, "run_times": ["structure search with the learned potential PET-MAD, 2 runs (169 to 172 atoms): 762 to 846 s each on 16 vCPUs (AMD EPYC, Intel Xeon).", "r²SCAN relaxation in our DFT code, 2 runs (169 to 172 atoms): 626 to 699 s each on 16 vCPUs (Intel Xeon).", "r²SCAN single point in our DFT code (172 atoms): 1,889 s on 16 vCPUs (Intel Xeon).", "r²SCAN single point in our DFT code (169 atoms): 340 s on 16 vCPUs (Intel Xeon)."]}